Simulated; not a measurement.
{"formula": "RbGa3", "space_group": "I-4m2", "property": "effective masses", "method": {"name": "r²SCAN without spin–orbit coupling or phonons, as the bare bands' conductivity masses, averaged over each edge's carriers at 300 K", "program": "The DFT code and BoltzTraP2 26.3.1", "known_error": "In our tests against HSE06 with spin–orbit coupling, r²SCAN's mean masses were 8% off for the electrons of 12 semiconductors and 13% off for the holes of nine, which were mostly too light."}, "notes": ["A carrier's mass is the harmonic mean over directions.", "The distance to the next band is the least at one k-point, among the states within 0.1 eV of the edge.", "Coordinates of k are in the reciprocal axes of the conventional cell."], "caution": "The crystal's structure or ground state is in some doubt; see the notes after the results.", "values": {"electron_mass_mₑ": 0.69, "electron_masses_by_direction_mₑ": {"in the ab plane": 0.57, "along c": 1.1}, "electron_density_of_states_mass_mₑ": 1.5, "effective_density_of_conduction_states_at_300_K_per_cm3": 4.6e+19, "conduction_bottom_at": "zone-boundary point k = (0.5, 0.5, 0)", "distance_to_the_next_conduction_band_eV": 0.34, "hole_mass_mₑ": 0.24, "hole_masses_by_direction_mₑ": {"in the ab plane": 0.17, "along c": 1.2}, "hole_density_of_states_mass_mₑ": 2.0, "effective_density_of_valence_states_at_300_K_per_cm3": 7.2e+19, "valence_top_at": "near k = (0.38, 0.38, 0)", "distance_to_the_next_valence_band_eV": 0.39}, "structure": {"cell": {"a": 6.296, "c": 14.94}, "sites": [["Rb", "2a", 0, 0, 0], ["Rb", "4f", 0, 0.5, 0.1278], ["Ga", "2b", 0, 0, 0.5], ["Ga", "8i", 0.2071, 0, 0.2236], ["Ga", "8i", 0.3068, 0, 0.3911]], "relaxed_in": "r²SCAN", "starting_structure": "a calculated one from the Materials Project"}, "ground_state": {"method": "r²SCAN", "program": "dft", "energy_above_hull_meV_per_atom": 0, "magnetic_order": "none"}, "notes_on_the_results": {"notes": ["The remaining notes are on the crystal's structure and ground state.", "In r²SCAN, a gap as narrow as this crystal's is often half the real one, or less."]}, "run_times": {"this_property": ["r²SCAN single point with band energies, 2 runs (12 atoms, 75 k-points): 11 s (bands at 1 k-point) and 17 s (bands at 27 k-points) on 4 vCPUs (AMD EPYC).", "r²SCAN single point with band energies, 5 runs (12 atoms, 75 k-points): from 20 s (bands at 162 k-points) to 46 s (bands at 320 k-points) on 16 vCPUs (AMD EPYC), summing to 2.7 min.", "BoltzTraP2, band interpolation and Boltzmann transport (12 atoms, 4 bands, 667 irreducible k-points): 16 s on 4 vCPUs (AMD EPYC).", "Together these used 46 vCPU-minutes."]}}